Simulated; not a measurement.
{"formula": "EuRhIn", "space_group": "Pnma", "property": "magnetic ordering temperature, exchange couplings and magnons", "method": {"name": "r²SCAN+U (U = 5.4 eV on Eu) linear response, with a classical Monte Carlo", "program": "The DFT code and UppASD 6.0.2"}, "notes": ["The spins are turned slightly, with all the electrons free to relax, and the energy is mapped on E = −Σ J e·e over pairs of unit vectors, so a positive J favours parallel spins.", "The Curie–Weiss temperature is much rougher than an ordering temperature, and can have the wrong sign where couplings compete.", "A coupling's neighbours are the number of such pairs that an atom of its first site has, on average.", "The remaining notes are on the crystal's structure and ground state.", "r²SCAN puts Eu's filled 4f levels too high, which narrows the gap of a compound of divalent Eu or closes it, and its volume can be 5% too small.", "r²SCAN can choose the wrong magnetic order in a metal."], "caution": "The crystal's structure or ground state is in some doubt; see the notes after the results.", "values": {"curie_temperature_K": 34, "mean_field_temperature_K": 47, "curie_weiss_temperature_K": 47, "model_keeps_the_order": true, "magnon_bandwidth_meV": 5.5, "spin_wave_stiffness_meV_Å2": 7.9, "exchange_stiffness_pJ_per_m": 0.33, "mean_spins_with_what_they_induce_μB": {"Eu": 7.13}, "chief_couplings": [{"pair": "Eu–Eu", "distance_Å": 3.72, "neighbours": 2, "J_meV": 2.89}, {"pair": "Eu–Eu", "distance_Å": 3.89, "neighbours": 2, "J_meV": 1.26}, {"pair": "Eu–Eu", "distance_Å": 5.76, "neighbours": 4, "J_meV": 0.38}, {"pair": "Eu–Eu", "distance_Å": 5.9, "neighbours": 2, "J_meV": 0.27}, {"pair": "Eu–Eu", "distance_Å": 6.29, "neighbours": 4, "J_meV": 0.22}, {"pair": "Eu–Eu", "distance_Å": 8.41, "neighbours": 4, "J_meV": -0.23}, {"pair": "Eu–Eu", "distance_Å": 8.5, "neighbours": 2, "J_meV": 0.42}]}, "structure": {"cell": {"a": 7.371, "b": 4.327, "c": 8.475}, "sites": [["Eu", "4c", 0.0295, 0.25, 0.1769], ["Rh", "4c", 0.2715, 0.25, 0.8722], ["In", "4c", 0.1444, 0.25, 0.5628]], "relaxed_in": "r²SCAN", "starting_structure": "a calculated one from the Materials Project"}, "measured": ["The measured magnetic order is ferromagnetic, at low temperature (Pottgen et al., Journal of Solid State Chemistry, 1999).", "The measured Curie temperature is 22 K (Pottgen et al., Journal of Solid State Chemistry, 1999).", "A real order can be non-collinear, or repeat over a longer distance than any of the few arrangements that are calculated."], "ground_state": {"method": "r²SCAN", "program": "dft", "energy_above_hull_meV_per_atom": 0, "magnetic_order": "ferromagnetic"}, "notes_on_the_results": {"notes": ["Europium's couplings are weak, so they can be sensitive to the PAW data, to the U, and to the orbitals on which that acts, which here are orthogonalised pseudo-atomic ones.", "In this calculation it is a metal.", "All of one atom's couplings add up to: Eu +12.2 meV. The model fades them out between 12 and 24 Å, and each sum is of the faded ones, though the chief couplings are given whole.", "In the model this order is stable against every small turn, so no spiral, canting or other order lies lower.", "The magnons are from linear spin-wave theory without anisotropy. Their stiffness is the geometric mean of three principal values that run from 2.0 to 18 meV Å². The higher magnons would be broadened by the electrons' spin flips.", "The response is on a k-mesh of 432 points, with a smearing of 0.1 eV.", "A metal's distant couplings converge slowly. In our test on 142 metals of up to 16 atoms, by the force theorem, a k-mesh 1.5 times as fine, with the couplings faded out by 36 Å, changed the mean-field temperature by a median 1%. It changed those stiffnesses and magnon speeds that we would give as values by a median 3%, and one in ten by over 14%, and it reversed the order's stability against small turns in 9 of the metals.", "The remaining notes are on the crystal's structure and ground state.", "Learned potentials relaxed some other structures of this formula and put them higher, and DFT didn't calculate them, so one may still be lower."]}, "run_times": {"this_property": ["r²SCAN+U single point (12 atoms, 60 k-points, spin-polarised, light settings): 23 s on 4 vCPUs (AMD EPYC).", "r²SCAN+U single point with exchange couplings (12 atoms, 432 k-points, spin-polarised): 32 min on 16 vCPUs (Intel Xeon).", "UppASD, classical Heisenberg Monte Carlo temperature scan with the model's ground state and spin waves (4 spins and 1,692 couplings per cell, supercells of some thousands of spins): 6.5 min on 2 vCPUs (AMD EPYC).", "Together these used 8.9 vCPU-hours."]}}